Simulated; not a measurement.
{"defect": "a vacancy of N", "passivant": "2 H", "place": "5.1 Å into the amorphous Si₃N₄ from interface 1, the Ga face, (0001), of GaN under Si₃N₄", "stack": "Si₃N₄ on the polar faces of GaN", "series": ["the passivants of one N vacancy (at N267, a vacancy of N) in a stack of Si₃N₄ on the polar faces of GaN, by the passivant", "2 H at the N vacancy of amorphous Si₃N₄ in a stack of Si₃N₄ on the polar faces of GaN, by its depth at interface 1, the Ga face, (0001), of GaN under Si₃N₄", "2 H, at the vacancy that N267 leaves in a stack of Si₃N₄ on the polar faces of Al₀.₂₅Ga₀.₇₅N, and in stacks of the same bonding, by the channel's share of Al"], "model": "The clean cell has 292 atoms and is 11.5 × 11.5 Å in the plane. It repeats 12 Å of GaN and 11 Å of amorphous Si₃N₄, with no vacuum. In the plane the GaN has r²SCAN's lattice constant (a = 3.184 Å). The film is one small network of about 3.0 g/cm³, which stands in for the glass. 10% of its atoms are H, which its band edges and permittivity leave out. Interface 1 has 13 Ga–N bonds to the film. Interface 2 has seven N–Si bonds to the film, with three threefold N atoms left unbonded to it. Both faces' bonding was chosen by counting electrons, to fill every bond and to offset the crystal's polarisation. In r²SCAN the highest filled level, which lies mostly on N in the film, is 0.4 eV over the channel's valence edge. The cell has one twofold N atom, five fourfold N atoms and one fivefold Si atom. The cell is one of 48 networks that were annealed by switching bonds under a model of springs, with 21 H atoms on chosen sorts of site. The learned potential PET-MAD relaxed the lowest, and r²SCAN chose among eight for a low energy, a clean gap, a small field in the channel and a usual density. The cell was aged until 47 anneals and pushes with PET-MAD proposed nothing that r²SCAN put 0.01 eV lower. r²SCAN then relaxed its atoms and its period. A real interface has many local structures, and this is only one.", "method": "Plane-wave PAW DFT in our DFT code, with waves that fade out about a cutoff of 510 eV and end at 561, the one k-point (¼, ¼, ¼) and 0.01 eV of Gaussian smearing. The meta-GGA r²SCAN and the screened hybrid HSE06 each relaxed all the atoms, at a fixed lattice. The learned potential PET-MAD, which knows no charge, relaxed 66 starts of the bare defect and 56 with the passivant, and proposed their forms. Rough neutral single points, and then the relaxed states' orbitals, suggested which charges could be stable with the Fermi level between about 0.1 and 4.7 eV on HSE06's scale below. No charge past ±4 was tried, nor past ±2 in a cell that differs from the clean one only by an O atom or an added H. This case is an exception, as its search went on to +5. r²SCAN relaxed the likeliest forms, and any that were built by rule, with the charge +3, +2, +1, 0, −1, −2 or −3 when bare and +5, +3, +2, +1 or 0 with the passivant. In each charge that the bare defect or the passivated one held, it also relaxed any new form among the lowest two that another learned potential found from those forms and 32 or more distortions. For the bare and the passivated defect that search had two rounds, whose starts and forms are counted together, repeats included. The second had more and other distortions, and handed up to twice as many forms to r²SCAN. The search also started again from lower forms that other searches of this cell had reached. The bare defect's new moves were then tried in the passivated cell too. After that, each cell was started from the other's stable states, with the passivant taken out or put in as ions. HSE06 relaxed the lowest of them, and further starts. Each charge's lowest state was then solved again with a free spin and a search for lower electronic states. A charge counts only if it stays at the defect, and its periodic images are removed by this study's own solution of Komsa and Pasquarello's model for layered dielectrics. The single points are only of the charges that HSE06 holds. So small a cell can't show a shallow level. A layer's band edges are calculated apart, in the same functional on a k-mesh, and lined up by the potential at its inner atoms. They are the bulk material's, and lack a thin layer's confinement, though a monolayer's are those of the lone sheet. A crystal's have r²SCAN's shift from spin–orbit coupling, which nothing else has, and a glass's lie in the tails of its bands. No energy has vibrations or temperature.", "known_errors": "Against 10 measured activation energies of H₂'s reaction with dangling bonds and of the H's loss, with zero-point terms, HSE06 was 0.35 eV off on average (16% of their size). That missed our marks, but beat predicting no change between like cases. The others' mean misses were: HISS 0.36 eV (17%), r²SCAN 0.39 eV (18%). At the Si and Ge of a channel, its barriers counted from H₂ in the gas were on average 0.33 eV too low (21%), and its energies to free an H atom 0.48 eV too high (18%). Some of the measured barriers count from H₂ dissolved in the oxide, which could move that first error by 0.1 eV (6%) either way. Those are all in Si, SiGe, SiC or SiO₂, and no other material's, passivant's or step's energy was checked. r²SCAN's anharmonic X–H stretches were on average 2.6% from 12 measured ones, some of them on free surfaces. That failed our check, as it did no better between like cases than predicting no change. Against 10 measured levels of dangling bonds at Si and SiC under SiO₂, HSE06 was 0.58 eV off on average (28% of the gap). That failed our check, as it did no better between like cases than predicting no change. On Si its +1/0 levels were on average 0.31 eV too low (28%), and its 0/−1 levels 0.13 eV too high (12%). On SiC those of a C adatom over a second-layer C, which may not be the measured centre, were 2.01 eV too high (62%). On the hollow site, which was tried afterwards, its +1/0 level was 0.43 eV too low (13%), and its 0/−1 level 0.92 eV too high (28%). Against 46 measured levels of main-group defects in bulk crystals, placed in the middle of such stacks' channels, HSE06 gave a value for 43, and was 0.13 eV off on average (7% of the gap). That missed our marks, but beat predicting no change between like cases. Against 24 measured levels of transition metals placed likewise, HSE06 was 0.18 eV off on average (13% of the gap). That passed our check. Against 9 measured levels in insulators, which are less surely assigned, HSE06 gave a value for 7, and was 0.54 eV off on average (8% of the insulator's calculated gap), mostly too low. That missed our marks, but beat predicting no change between like cases. Against 36 measured valence offsets at insulators, HSE06 was 0.73 eV off on average (36% of their size), mostly too low. That missed our marks, but beat predicting no change between like cases. HSE06's isotropic hyperfine couplings were a median of 22% from 9 measured ones. That missed our marks, but beat predicting no change between like cases. This stack's HSE06 barrier for holes from amorphous Si₃N₄ into GaN, at its (0001) face, is 0.10 eV (23%) over the median of 4 laboratories' measurements, which span 1.6 eV. This stack's HSE06 barrier for holes from GaN into amorphous Si₃N₄, at its (000-1) face, is 0.51 eV (11% of the latter layer's calculated gap) under the median of 2 laboratories' measurements. At the nitride's K centre (a dangling bond on Si with three N behind it), HSE06 had the neutral's spin on that Si, as measured, at 6 of 6 sites, and the measured negative U at 2 of 6 sites (with no value at 1). The mean of its two levels was 1.22 eV too low (27% of the gap). This is no independent check. A 4×4 k-mesh moved r²SCAN's formation energies of seven defects by up to 0.03 eV (about 1%) in a stack on Si that is 12 Å wide, and a Si vacancy's by 0.18 eV (about 5%) in one of 11 Å. The search for forms had one round unless the method says two, and it can miss a lower one, above all in a glass. After one round, a harder search put some charge over 0.1 eV lower in r²SCAN in 18 of 70 random defects, by 0.55 eV on average (19% of those formation energies) and up to 1.3. After two, a third round did so in 8 of 50 others, by 0.47 eV on average (23% of those formation energies) and up to 1.0. A state with fewer than two unpaired electrons had our DFT code's light search for lower electronic states, and its standard one lowered none of 180 such states. In 139 defects, VASP's r²SCAN levels on the same structures differed by 0.02 eV on average (0.8% of the first layer's HSE06 gap). In 73 cases drawn at random, a wider search from another seed found a passivated form over 0.1 eV lower in r²SCAN for 21, by up to 3.44 eV (74% of its binding energy). In 69 cases, VASP's r²SCAN binding energy on the same structures differed by 0.03 eV on average (0.5%).", "notes": ["In HSE06's charge +5 the passivant has left the vacancy's neighbours, and bonds only to N247 and N268. That charge's energies and levels are those of the open vacancy with the passivant beside it.", "In HSE06's charge +3 the passivant has left the vacancy's neighbours, and bonds only to N284 and N271. That charge's energies and levels are those of the open vacancy with the passivant beside it.", "In HSE06's charge +2 the passivant has left the vacancy's neighbours, and bonds only to N284 and N285. That charge's energies and levels are those of the open vacancy with the passivant beside it.", "In HSE06's charge +1 the passivant has left the vacancy's neighbours, and bonds only to N284 and N285. That charge's energies and levels are those of the open vacancy with the passivant beside it.", "The lone interstitial: In HSE06's charge +1 it brings the new bonds N175–H293 and Si224–N239.", "In HSE06 the valence band of amorphous Si₃N₄ reaches into the gap of GaN, to 0.38 eV, so a level or a Fermi level under that lies in that band.", "Bare: In HSE06 these atoms have left their sites in the clean stack, by up to 2.0 Å: in charge +3, +2, +1 and −1, Si213; in charge 0, Si205 and Si213. The energies and levels of such a charge include that rearrangement.", "Bare: In HSE06's charge +3 the defect's rebonding has left Si227 short of a bond, about 4 Å away and 4.2 Å into the amorphous Si₃N₄ from interface 2, the N face, (000-1), of GaN under Si₃N₄. A carrier on such an atom counts as staying at the defect, but the place given and the model of the images don't follow it there. ", "Bare: The defect may have further levels in its own layer's wider gap, since a charge whose orbital lies in the bands of GaN can't be kept on it here.", "Bare: A level within about 1 eV of an edge of amorphous Si₃N₄ may be that of a carrier which the glass traps by itself, beside the defect.", "With the passivant: In HSE06 these atoms have left their sites in the clean stack, by up to 1.9 Å: in charge +3, Si213; in charge +2 and +1, Si205 and Si213. The energies and levels of such a charge include that rearrangement.", "With the passivant: The defect may have further levels in its own layer's wider gap, since a charge whose orbital lies in the bands of GaN can't be kept on it here.", "With the passivant: A level within about 1 eV of an edge of amorphous Si₃N₄ may be that of a carrier which the glass traps by itself, beside the defect."], "conventions": "Edges, levels and orbitals count from each functional's own valence edge of GaN, where that layer comes nearest to the bare defect, though a lone interstitial inside that layer counts from the edge at its own place. A built-in field makes that edge vary with depth, which moves any energy that changes the charge. A binding energy is what it takes to remove the passivant, and a reaction energy is negative where passivation gives energy off. An energy at an edge or at mid-gap has the Fermi level there in GaN, and each defect in its lowest held charge. Atoms keep their numbers in the clean stack, added ones follow those, and z runs across the layers. Each near atom is at its periodic image nearest the defect, so a bond may cross the cell's edge. An IAO charge is an atom's charge in our DFT code's intrinsic atomic orbitals.", "band_edges_eV": {"HSE06": {"GaN": {"valence": 0.0, "conduction": 3.21}, "amorphous Si₃N₄": {"valence": 0.38, "conduction": 4.83}}, "HISS": {"GaN": {"valence": 0.0, "conduction": 4.06}, "amorphous Si₃N₄": {"valence": 0.31, "conduction": 5.58}}, "TASK": {"GaN": {"valence": 0.0, "conduction": 3.11}, "amorphous Si₃N₄": {"valence": 0.45, "conduction": 4.96}}, "r²SCAN": {"GaN": {"valence": 0.0, "conduction": 2.36}, "amorphous Si₃N₄": {"valence": 0.47, "conduction": 4.02}}, "G₀W₀ from HSE06, in the bulk crystal, on HSE06's scale, with no like correction to the defect's levels": {"known_error": "G₀W₀'s edges aren't shown to be better than the hybrids'. It has no vertex terms or vibrations, its gap of Si is 1.41 eV, or 26% over the 1.12 measured at room temperature, and a start from r²SCAN made seven crystals' gaps 6 to 15% narrower.", "GaN": {"valence": -0.8, "conduction": 3.11}}}, "binding_energy_eV": {"against 2 free H atoms": {"with both in charge +3": {"HSE06": 6.56, "HISS": 7.0, "r²SCAN": 6.66}, "with both in charge +1": {"HSE06": 5.35, "HISS": 5.42, "r²SCAN": 5.27}, "at the valence edge": {"HSE06": 6.83, "HISS": 7.52, "r²SCAN": 6.66}, "at mid-gap": {"HSE06": 5.61, "HISS": 5.68, "r²SCAN": 5.51}, "at the conduction edge": {"HSE06": 4.25, "HISS": 3.45, "r²SCAN": 4.79}}, "against 2 separate atoms of interstitial H, as found at one place 1.8 Å into the amorphous Si₃N₄": {"at the valence edge, where HSE06 gives that the charge +1": {"r²SCAN": -3.66}, "at mid-gap, where HSE06 gives that the charge +1": {"HSE06": -2.64, "r²SCAN": -2.44}, "at the conduction edge, where HSE06 gives that the charge +1": {"r²SCAN": -0.8}}}, "reaction_energy_at_mid-gap_eV": {"exchanging atoms with H₂ molecules": {"HSE06": -1.08, "HISS": -1.15, "r²SCAN": -0.85}}, "effect on the gap of GaN": {"bare, it has a deep level in the gap; with the passivant, it has a deep level in the gap, but in charge +5, +3, +2 and +1 the passivant has left the vacancy": ["HSE06", "HISS"], "bare, it has a deep level in the gap; with the passivant, it has a deep level in the gap, but in charge +3, +2 and +1 the passivant has left the vacancy": ["TASK", "r²SCAN"]}, "lowest_held_charges_as_the_Fermi_level_rises_through_that_gap": {"bare": {"HSE06": ["+3", "+1", "0", "−1"], "HISS": ["+3", "+1", "0", "−1"], "TASK": ["+3", "+1", "0", "−1"], "r²SCAN": ["+3", "+1", "0"]}, "passivated": {"HSE06": ["+5", "+3", "+2", "+1"], "HISS": ["+5", "+3", "+2", "+1"], "TASK": ["+3", "+2", "+1"], "r²SCAN": ["+3", "+2", "+1"]}}, "charge_transition_levels_eV": {"bare": {"+3/+1": {"HSE06": 0.99, "HISS": 1.2, "TASK": 0.46, "r²SCAN": 0.4}, "+1/0": {"HSE06": 2.46, "HISS": 2.85, "TASK": 2.09, "r²SCAN": 1.88}, "0/−1": {"HSE06": 2.85, "HISS": 3.3, "TASK": 2.75, "r²SCAN": 2.45}}, "passivated": {"+5/+3": {"HSE06": 0.14, "HISS": 0.26, "TASK": -0.39}, "+3/+2": {"HSE06": 1.32, "HISS": 1.68, "TASK": 1.04, "r²SCAN": 0.77}, "+2/+1": {"HSE06": 1.86, "HISS": 2.29, "TASK": 1.59, "r²SCAN": 1.42}}}, "agreement_of_the_functionals": {"spread_of_the_binding_energy_at_mid-gap": "0.17 eV, or 3% of HSE06's binding energy", "all_give_the_reaction_with_the_elements_one_sign": true}, "bare_at_mid-gap_in_HSE06": [{"charge": "+1", "net_spin_moment_mu_B": 0, "atoms": [{"atom": "Si217", "bonds_angstrom": {"N289": 1.73, "N278": 1.74, "N270": 1.755, "N241": 1.88}, "bond_angles_degrees": [90.6, 102.2, 105.6, 112.5, 115.9, 127.2], "iao_charge": 1.45, "iao_charge_in_the_clean_stack": 1.45}, {"atom": "Si213", "bonds_angstrom": {"N285": 1.637, "N269": 1.659, "Si205": 2.257}, "bond_angles_degrees": [109.6, 111.5, 130.4], "iao_charge": 1.04, "iao_charge_in_the_clean_stack": 1.44}, {"atom": "Si205", "bonds_angstrom": {"N271": 1.649, "N239": 1.706, "N265": 1.717, "Si213": 2.257}, "bond_angles_degrees": [91.3, 92.7, 107.1, 110.3, 117.1, 138.2], "iao_charge": 1.21, "iao_charge_in_the_clean_stack": 1.47}, {"atom": "N269", "bonds_angstrom": {"Si213": 1.659, "Si218": 1.762, "Si234": 1.808}, "bond_angles_degrees": [108.6, 115.7, 135.5], "iao_charge": -1.03, "iao_charge_in_the_clean_stack": -1.09}, {"atom": "N285", "bonds_angstrom": {"Si213": 1.637, "Si197": 1.76, "Si229": 1.798}, "bond_angles_degrees": [87.1, 124.7, 142.7], "iao_charge": -1.11, "iao_charge_in_the_clean_stack": -1.15}, {"atom": "N239", "bonds_angstrom": {"Si205": 1.706, "Si227": 1.756, "Si234": 1.761}, "bond_angles_degrees": [116.9, 118.1, 122.3], "iao_charge": -1.08, "iao_charge_in_the_clean_stack": -1.1}, {"atom": "N284", "bonds_angstrom": {"Si200": 1.639, "Si202": 1.656}, "bond_angles_degrees": [116.6], "iao_charge": -1.18, "iao_charge_in_the_clean_stack": -1.11}, {"atom": "Si215", "bonds_angstrom": {"N289": 1.705, "N272": 1.715, "N155": 1.822, "N238": 1.892}, "bond_angles_degrees": [102.4, 102.7, 108.5, 111.6, 115.8, 115.9], "iao_charge": 1.46, "iao_charge_in_the_clean_stack": 1.48}], "distances_across_the_defect_angstrom": {"Si213–Si205": 2.26, "Si217–Si213": 4.45, "Si217–Si205": 5.02}, "new_bonds_angstrom": {"Si205–N239": 1.71, "Si205–N271": 1.65, "Si213–N285": 1.64, "Si215–N238": 1.89, "Si217–N278": 1.74, "Si227–N283": 1.7, "Si234–N269": 1.81}, "broken_bonds_angstrom": {"Si205–N269": 3.22, "Si205–N285": 3.54, "Si213–N239": 2.86, "Si213–N284": 3.29, "Si215–N278": 2.84, "Si227–N271": 3.5, "Si234–N283": 2.88}, "largest_move_of_a_host_atom_angstrom": {"within 5 Å": 2.02, "beyond": 0.45}, "localised_orbitals": [{"eV": 3.44, "spin": "both", "filling": 0.0, "share_on_the_near_atoms": 0.8, "largest_shares": {"Si213": 0.44, "N269": 0.08, "N285": 0.07}}], "included_correction_for_periodic_images_eV": 0.09}], "passivated_in_HSE06": [{"charge": "+5", "net_spin_moment_mu_B": 0, "atoms": [{"atom": "H293", "bonds_angstrom": {"N247": 1.033}, "iao_charge": 0.3}, {"atom": "H294", "bonds_angstrom": {"N268": 1.005}, "iao_charge": 0.3}, {"atom": "Si217", "bonds_angstrom": {"N278": 1.729, "N289": 1.745, "N241": 1.782, "N270": 1.812}, "bond_angles_degrees": [92.6, 102.6, 106.4, 114.8, 118.2, 120.7], "iao_charge": 1.46, "iao_charge_in_the_clean_stack": 1.45}, {"atom": "Si213", "bonds_angstrom": {"N284": 1.716, "N239": 1.722, "N236": 1.776, "N269": 1.805}, "bond_angles_degrees": [98.3, 98.7, 104.1, 104.5, 125.8, 128.2], "iao_charge": 1.48, "iao_charge_in_the_clean_stack": 1.44}, {"atom": "Si205", "bonds_angstrom": {"N285": 1.67, "N269": 1.789, "N265": 1.824, "N245": 2.011}, "bond_angles_degrees": [80.3, 99.0, 109.8, 113.2, 120.4, 135.8], "iao_charge": 1.45, "iao_charge_in_the_clean_stack": 1.47}, {"atom": "Si215", "bonds_angstrom": {"N272": 1.69, "N289": 1.742, "N155": 1.796, "N238": 1.913}, "bond_angles_degrees": [99.0, 104.5, 110.6, 110.7, 115.4, 116.6], "iao_charge": 1.47, "iao_charge_in_the_clean_stack": 1.48}, {"atom": "N278", "bonds_angstrom": {"Si217": 1.729, "Si231": 1.739, "Si201": 1.907}, "bond_angles_degrees": [86.5, 121.0, 131.6], "iao_charge": -1.12, "iao_charge_in_the_clean_stack": -1.15}, {"atom": "Si222", "bonds_angstrom": {"N268": 1.737, "N263": 1.764, "N256": 1.767, "N271": 1.774}, "bond_angles_degrees": [91.7, 92.5, 111.7, 115.6, 117.6, 123.3], "iao_charge": 1.47, "iao_charge_in_the_clean_stack": 1.43}], "distances_across_the_defect_angstrom": {"Si213–Si205": 3.09, "Si217–Si213": 5.26, "Si217–Si205": 5.51}, "new_bonds_angstrom": {"H160–Si201": 1.7, "Si205–N245": 2.01, "Si213–N236": 1.78, "Si215–N238": 1.91, "Si217–N278": 1.73, "Si223–N250": 1.95, "Si234–N288": 1.86, "N247–H293": 1.03, "N268–H294": 1.01}, "broken_bonds_angstrom": {"Si215–N278": 2.8, "Si222–N237": 2.37, "Si223–N268": 3.27, "Si234–N236": 2.88}, "largest_move_of_a_host_atom_angstrom": {"within 5 Å": 1.26, "beyond": 0.42}, "included_correction_for_periodic_images_eV": 2.64}, {"charge": "+3", "net_spin_moment_mu_B": 0, "atoms": [{"atom": "H293", "bonds_angstrom": {"N284": 1.02}, "iao_charge": 0.31}, {"atom": "H294", "bonds_angstrom": {"N271": 1.027}, "iao_charge": 0.35}, {"atom": "Si217", "bonds_angstrom": {"N278": 1.729, "N289": 1.75, "N270": 1.766, "N241": 1.848}, "bond_angles_degrees": [91.9, 102.7, 105.4, 111.1, 115.5, 127.5], "iao_charge": 1.45, "iao_charge_in_the_clean_stack": 1.45}, {"atom": "Si213", "bonds_angstrom": {"N285": 1.623, "N269": 1.656, "Si205": 2.239}, "bond_angles_degrees": [107.2, 114.8, 128.9], "iao_charge": 1.1, "iao_charge_in_the_clean_stack": 1.44}, {"atom": "Si205", "bonds_angstrom": {"N265": 1.696, "N239": 1.696, "N271": 1.751, "Si213": 2.239}, "bond_angles_degrees": [93.2, 95.7, 102.9, 105.9, 118.4, 142.2], "iao_charge": 1.17, "iao_charge_in_the_clean_stack": 1.47}, {"atom": "N269", "bonds_angstrom": {"Si213": 1.656, "Si218": 1.789, "Si234": 1.801}, "bond_angles_degrees": [110.9, 113.5, 134.4], "iao_charge": -1.03, "iao_charge_in_the_clean_stack": -1.09}, {"atom": "N285", "bonds_angstrom": {"Si213": 1.623, "Si197": 1.765, "Si229": 1.813}, "bond_angles_degrees": [86.9, 123.3, 143.9], "iao_charge": -1.1, "iao_charge_in_the_clean_stack": -1.15}, {"atom": "N239", "bonds_angstrom": {"Si205": 1.696, "Si234": 1.773, "Si227": 1.777}, "bond_angles_degrees": [114.8, 119.1, 121.7], "iao_charge": -1.07, "iao_charge_in_the_clean_stack": -1.1}], "distances_across_the_defect_angstrom": {"Si213–Si205": 2.24, "Si217–Si213": 4.39, "Si217–Si205": 5.01}, "new_bonds_angstrom": {"H160–Si201": 1.78, "Si205–N239": 1.7, "Si205–N271": 1.75, "Si213–N285": 1.62, "Si215–N238": 1.9, "Si217–N278": 1.73, "Si227–N283": 1.69, "Si234–N269": 1.8, "N271–H294": 1.03, "N284–H293": 1.02}, "broken_bonds_angstrom": {"Si205–N269": 3.15, "Si205–N285": 3.49, "Si213–N239": 2.88, "Si213–N284": 3.47, "Si215–N278": 2.82, "Si227–N271": 3.44, "Si234–N283": 2.82}, "largest_move_of_a_host_atom_angstrom": {"within 5 Å": 1.97, "beyond": 0.39}, "localised_orbitals": [{"eV": 2.42, "spin": "both", "filling": 0.0, "share_on_the_near_atoms": 0.78, "largest_shares": {"Si213": 0.44, "Si205": 0.09, "N269": 0.08}}, {"eV": 3.68, "spin": "both", "filling": 0.0, "share_on_the_near_atoms": 0.57, "largest_shares": {"Si205": 0.2, "Si213": 0.15, "N271": 0.04, "N285": 0.04}}], "included_correction_for_periodic_images_eV": 0.93}, {"charge": "+2", "net_spin_moment_mu_B": 1, "atoms": [{"atom": "H293", "bonds_angstrom": {"N284": 1.019}, "iao_charge": 0.31}, {"atom": "H294", "bonds_angstrom": {"N285": 1.033}, "iao_charge": 0.32}, {"atom": "Si217", "bonds_angstrom": {"N278": 1.738, "N289": 1.752, "N270": 1.753, "N241": 1.845}, "bond_angles_degrees": [90.6, 101.9, 106.4, 111.1, 116.1, 127.7], "iao_charge": 1.46, "iao_charge_in_the_clean_stack": 1.45}, {"atom": "Si213", "bonds_angstrom": {"N269": 1.749, "N285": 1.841, "Si205": 2.311}, "bond_angles_degrees": [91.9, 100.0, 110.4], "iao_charge": 0.62, "iao_charge_in_the_clean_stack": 1.44}, {"atom": "Si205", "bonds_angstrom": {"N271": 1.666, "N265": 1.717, "N239": 1.718, "Si213": 2.311}, "bond_angles_degrees": [96.3, 102.2, 106.3, 108.1, 115.7, 128.5], "iao_charge": 1.2, "iao_charge_in_the_clean_stack": 1.47}, {"atom": "N269", "bonds_angstrom": {"Si213": 1.749, "Si218": 1.757, "Si234": 1.77}, "bond_angles_degrees": [110.3, 116.1, 133.6], "iao_charge": -1.05, "iao_charge_in_the_clean_stack": -1.09}, {"atom": "N285", "bonds_angstrom": {"H294": 1.033, "Si197": 1.829, "Si213": 1.841, "Si229": 1.868}, "bond_angles_degrees": [84.9, 95.0, 96.1, 109.0, 110.2, 157.0], "iao_charge": -0.94, "iao_charge_in_the_clean_stack": -1.15}, {"atom": "N239", "bonds_angstrom": {"Si205": 1.718, "Si234": 1.75, "Si227": 1.761}, "bond_angles_degrees": [116.5, 119.4, 120.7], "iao_charge": -1.08, "iao_charge_in_the_clean_stack": -1.1}], "distances_across_the_defect_angstrom": {"Si213–Si205": 2.31, "Si217–Si213": 3.97, "Si217–Si205": 4.99}, "new_bonds_angstrom": {"Si205–N239": 1.72, "Si205–N271": 1.67, "Si213–N285": 1.84, "Si215–N238": 1.91, "Si217–N278": 1.74, "Si227–N283": 1.71, "Si234–N269": 1.77, "N284–H293": 1.02, "N285–H294": 1.03}, "broken_bonds_angstrom": {"Si205–N269": 3.13, "Si205–N285": 3.42, "Si213–N239": 3.03, "Si213–N284": 3.2, "Si215–N278": 2.83, "Si227–N271": 3.47, "Si234–N283": 2.84}, "largest_move_of_a_host_atom_angstrom": {"within 5 Å": 1.94, "beyond": 0.45}, "hirshfeld_spins": {"Si213": 0.53, "Si205": 0.08}, "hyperfine_couplings_MHz": [{"atom": "Si213", "isotope": "Si-29", "isotropic": -493.3, "principal_values": [-640.1, -421.9, -417.9]}, {"atom": "Si205", "isotope": "Si-29", "isotropic": -121.3, "principal_values": [-146.7, -108.8, -108.5]}, {"atom": "N285", "isotope": "N-14", "isotropic": 21.9, "principal_values": [19.7, 20.1, 25.8]}, {"atom": "N241", "isotope": "N-14", "isotropic": 18.8, "principal_values": [16.0, 16.1, 24.2]}], "localised_orbitals": [{"eV": 0.27, "spin": "up", "filling": 1.0, "share_on_the_near_atoms": 0.66, "largest_shares": {"Si213": 0.4, "N241": 0.1, "Si205": 0.08, "N269": 0.07}}, {"eV": 2.46, "spin": "down", "filling": 0.0, "share_on_the_near_atoms": 0.73, "largest_shares": {"Si213": 0.47, "Si205": 0.09}}], "included_correction_for_periodic_images_eV": 0.42, "near_atoms_angstrom": {"Si213": [-0.56, 0.89, 0.03], "N269": [-0.73, -0.52, -0.98], "Si205": [-0.08, -0.11, 2.06], "Si234": [-0.36, -2.08, -0.21], "N239": [0.07, -1.71, 1.44], "N284": [2.11, -0.56, -0.97], "H293": [2.05, -1.51, -0.61], "N285": [-2.36, 1.26, -0.09], "H294": [-2.67, 0.28, -0.21], "Si218": [-1.27, -0.07, -2.59], "Si200": [1.79, -0.57, -2.65], "N271": [1.21, 0.18, 3.07], "N265": [-1.5, 0.21, 2.97], "Si202": [3.38, 0.41, -0.37], "N236": [0.92, -3.22, -0.76], "N289": [3.11, 1.99, -1.0], "H166": [3.04, -2.19, 1.0], "Si229": [-2.73, 2.21, -1.66], "N245": [-3.14, -1.63, 1.82], "N241": [0.75, 3.79, -1.0], "Si227": [0.1, -3.06, 2.57], "N290": [1.37, -2.1, -3.25], "Si217": [2.44, 3.47, -0.34], "N275": [-4.06, -1.51, -0.81], "Si197": [-4.0, 1.87, 0.47], "N270": [2.97, 3.54, 1.33], "N255": [-4.8, 0.59, 1.12], "N278": [3.11, 4.67, -1.4]}}, {"charge": "+1", "net_spin_moment_mu_B": 0, "atoms": [{"atom": "H293", "bonds_angstrom": {"N284": 1.019}, "iao_charge": 0.31}, {"atom": "H294", "bonds_angstrom": {"N285": 1.026}, "iao_charge": 0.32}, {"atom": "Si217", "bonds_angstrom": {"N270": 1.75, "N278": 1.751, "N289": 1.751, "N241": 1.821}, "bond_angles_degrees": [89.3, 101.4, 107.0, 113.2, 114.8, 127.3], "iao_charge": 1.46, "iao_charge_in_the_clean_stack": 1.45}, {"atom": "Si213", "bonds_angstrom": {"N269": 1.849, "N285": 1.933, "Si205": 2.335}, "bond_angles_degrees": [86.5, 92.2, 100.3], "iao_charge": 0.21, "iao_charge_in_the_clean_stack": 1.44}, {"atom": "Si205", "bonds_angstrom": {"N271": 1.698, "N239": 1.734, "N265": 1.743, "Si213": 2.335}, "bond_angles_degrees": [102.2, 102.7, 104.8, 107.6, 113.2, 126.6], "iao_charge": 1.14, "iao_charge_in_the_clean_stack": 1.47}, {"atom": "N269", "bonds_angstrom": {"Si218": 1.73, "Si234": 1.739, "Si213": 1.849}, "bond_angles_degrees": [105.9, 120.5, 133.6], "iao_charge": -1.05, "iao_charge_in_the_clean_stack": -1.09}, {"atom": "N285", "bonds_angstrom": {"H294": 1.026, "Si197": 1.793, "Si229": 1.848, "Si213": 1.933}, "bond_angles_degrees": [85.4, 97.8, 98.3, 101.8, 113.0, 158.1], "iao_charge": -0.93, "iao_charge_in_the_clean_stack": -1.15}, {"atom": "N239", "bonds_angstrom": {"Si205": 1.734, "Si234": 1.746, "Si227": 1.747}, "bond_angles_degrees": [116.5, 117.3, 122.9], "iao_charge": -1.09, "iao_charge_in_the_clean_stack": -1.1}], "distances_across_the_defect_angstrom": {"Si213–Si205": 2.33, "Si217–Si213": 3.8, "Si217–Si205": 4.94}, "new_bonds_angstrom": {"Si205–N239": 1.73, "Si205–N271": 1.7, "Si213–N285": 1.93, "Si215–N238": 1.92, "Si217–N278": 1.75, "Si227–N283": 1.71, "Si234–N269": 1.74, "N284–H293": 1.02, "N285–H294": 1.03}, "broken_bonds_angstrom": {"Si205–N269": 3.03, "Si205–N285": 3.29, "Si213–N239": 3.19, "Si213–N284": 3.16, "Si215–N278": 2.84, "Si227–N271": 3.45, "Si234–N283": 2.87}, "largest_move_of_a_host_atom_angstrom": {"within 5 Å": 1.85, "beyond": 0.31}, "localised_orbitals": [{"eV": 1.41, "spin": "both", "filling": 1.0, "share_on_the_near_atoms": 0.72, "largest_shares": {"Si213": 0.43, "Si205": 0.1, "N241": 0.08}}], "included_correction_for_periodic_images_eV": 0.09}], "hydrogen's_vibrations_in_r²SCAN": {"charge": "+2", "stretches_with_only_that_bond's_atoms_moving_per_cm": [{"bond": "N285–H294", "length_angstrom": 1.035, "with_H": {"harmonic": 3205, "anharmonic_fundamental": 3012}, "with_D": {"harmonic": 2342, "anharmonic_fundamental": 2239}}], "harmonic_modes_of_its_H_with_all_other_atoms_held_per_cm": [722, 924, 1112, 1215, 3108, 3252], "their_zero_point_energy_eV": {"H": 0.641, "D": 0.453}}, "higher_forms_with_the_passivant": {"charge +5": {"HSE06": [{"eV_higher": 1.0, "net_spin_moment_mu_B": 0, "new_bonds_angstrom": {"H160–Si201": 1.72, "Si205–N245": 1.96, "Si213–N236": 1.77, "Si215–N238": 1.93, "Si217–N278": 1.73, "Si234–N288": 1.76, "N265–H294": 1.04, "N284–H293": 1.03}, "broken_bonds_angstrom": {"Si215–N278": 2.79, "Si227–N288": 2.82, "Si234–N236": 2.98}}, {"eV_higher": 1.33, "net_spin_moment_mu_B": 0, "new_bonds_angstrom": {"H160–Si201": 1.74, "Si205–N245": 1.9, "Si213–N236": 1.74, "Si215–N238": 1.93, "Si217–N278": 1.73, "Si234–N288": 1.77, "N269–H293": 1.05, "N284–H294": 1.03}, "broken_bonds_angstrom": {"Si215–N278": 2.77, "Si227–N288": 2.69, "Si234–N236": 3.02}}, {"eV_higher": 1.61, "net_spin_moment_mu_B": 0, "new_bonds_angstrom": {"H160–Si201": 1.71, "Si205–N245": 1.97, "Si213–N236": 1.78, "Si215–N238": 1.92, "Si217–N278": 1.72, "Si234–N288": 1.78, "N247–H294": 1.04, "N265–H293": 1.03}, "broken_bonds_angstrom": {"Si215–N278": 2.8, "Si227–N288": 2.79, "Si234–N236": 2.94}}]}, "charge +3": {"r²SCAN": [{"eV_higher": 0.45, "net_spin_moment_mu_B": 0, "new_bonds_angstrom": {"H160–Si201": 1.8, "Si205–N239": 1.71, "Si205–N271": 1.64, "Si213–N285": 1.71, "Si215–N238": 1.89, "Si217–N278": 1.73, "Si227–N283": 1.71, "Si234–N269": 1.83, "N284–H293": 1.02, "N285–H294": 1.05}, "broken_bonds_angstrom": {"Si205–N269": 3.23, "Si205–N285": 3.54, "Si213–N239": 2.83, "Si213–N284": 3.39, "Si215–N278": 2.83, "Si227–N271": 3.49, "Si234–N283": 2.83}}, {"eV_higher": 0.56, "net_spin_moment_mu_B": 0, "new_bonds_angstrom": {"H160–Si201": 1.76, "Si205–N239": 1.71, "Si205–N271": 1.64, "Si213–N285": 1.77, "Si215–N238": 1.9, "Si217–N278": 1.73, "Si227–N283": 1.71, "Si234–N269": 1.81, "N284–H293": 1.02, "N285–H294": 1.04}, "broken_bonds_angstrom": {"Si205–N269": 3.23, "Si205–N285": 3.58, "Si213–N239": 2.89, "Si213–N284": 3.32, "Si215–N278": 2.83, "Si227–N271": 3.46, "Si234–N283": 2.82}}, {"eV_higher": 0.78, "net_spin_moment_mu_B": 0, "new_bonds_angstrom": {"H160–Si201": 1.76, "Si205–N239": 1.7, "Si205–N271": 1.75, "Si213–N285": 1.63, "Si215–N238": 1.88, "Si217–N278": 1.73, "Si227–N283": 1.7, "Si234–N269": 1.77, "N236–H293": 1.04, "N271–H294": 1.03}, "broken_bonds_angstrom": {"Si205–N269": 3.15, "Si205–N285": 3.5, "Si213–N239": 2.93, "Si213–N284": 3.37, "Si215–N278": 2.85, "Si227–N271": 3.4, "Si234–N283": 2.9}}, {"eV_higher": 1.11, "net_spin_moment_mu_B": 0, "new_bonds_angstrom": {"H160–Si201": 1.57, "N177–Si217": 2.02, "Si205–N245": 1.8, "Si213–H293": 1.47, "Si217–N278": 1.74, "Si223–N250": 2.1, "Si224–N256": 1.71, "N265–H294": 1.02}, "broken_bonds_angstrom": {"Si196–N256": 3.35, "Si201–N278": 2.42, "Si224–N245": 3.51, "Si224–N265": 3.35}}, {"eV_higher": 1.38, "net_spin_moment_mu_B": 0, "new_bonds_angstrom": {"H160–Si201": 1.78, "Si197–N282": 2.02, "Si200–N269": 1.74, "Si205–N239": 1.7, "Si205–N271": 1.78, "Si213–N285": 1.62, "Si215–N238": 1.72, "Si217–N278": 1.73, "Si218–N285": 1.83, "Si227–N283": 1.71, "Si234–N269": 1.71, "N271–H294": 1.03, "N284–H293": 1.02}, "broken_bonds_angstrom": {"Si197–N285": 3.49, "Si200–N238": 3.37, "Si205–N269": 3.09, "Si205–N285": 3.76, "Si213–N239": 2.89, "Si213–N284": 3.46, "Si215–N278": 2.87, "Si218–N269": 2.63, "Si227–N271": 3.5, "Si234–N283": 2.6}}, {"eV_higher": 1.65, "net_spin_moment_mu_B": 0, "new_bonds_angstrom": {"H160–Si201": 1.76, "Si205–N239": 1.7, "Si205–N271": 1.64, "Si213–N285": 1.72, "Si215–N238": 1.87, "Si217–N278": 1.71, "Si220–N256": 2.19, "Si227–N283": 1.71, "Si234–N269": 1.85, "N241–H294": 1.02, "N285–H293": 1.04}, "broken_bonds_angstrom": {"Si205–N269": 3.26, "Si205–N285": 3.55, "Si213–N239": 2.82, "Si213–N284": 3.15, "Si215–N278": 2.88, "Si227–N271": 3.49, "Si234–N283": 2.88}}, {"eV_higher": 1.8, "net_spin_moment_mu_B": 0, "new_bonds_angstrom": {"H160–Si201": 1.57, "N177–Si217": 2.01, "Si205–N245": 1.79, "Si205–N275": 1.91, "Si213–H293": 1.48, "Si217–N278": 1.75, "N265–H294": 1.02}, "broken_bonds_angstrom": {"Si201–N278": 2.41, "Si205–N265": 3.26, "Si224–N245": 2.92}}, {"eV_higher": 2.1, "net_spin_moment_mu_B": 0, "new_bonds_angstrom": {"H160–Si201": 1.57, "N177–Si217": 2.01, "Si205–N245": 1.88, "Si213–H293": 1.48, "Si217–N278": 1.74, "N265–H294": 1.04}, "broken_bonds_angstrom": {"Si201–N278": 2.41}}, {"eV_higher": 2.47, "net_spin_moment_mu_B": 0, "new_bonds_angstrom": {"H160–Si201": 1.54, "N177–Si217": 1.75, "Si205–H294": 1.49, "Si213–N236": 1.77, "Si217–N278": 1.69, "Si223–N250": 2.0, "Si234–N288": 1.83, "N247–H293": 1.04}, "broken_bonds_angstrom": {"N177–Si223": 2.66, "Si201–N278": 2.62, "Si217–N289": 2.73, "Si234–N236": 2.89}}, {"eV_higher": 2.85, "net_spin_moment_mu_B": 0, "new_bonds_angstrom": {"H160–Si201": 1.53, "N177–Si217": 2.16, "Si205–N245": 1.89, "Si217–N278": 1.75, "Si217–H294": 1.48, "N241–H293": 1.01}, "broken_bonds_angstrom": {"Si201–N278": 2.75, "Si217–N241": 3.04}}]}, "charge +2": {"r²SCAN": [{"eV_higher": 0.13, "net_spin_moment_mu_B": 1, "new_bonds_angstrom": {"Si205–N239": 1.71, "Si205–N271": 1.79, "Si213–N285": 1.71, "Si215–N238": 1.9, "Si217–N278": 1.74, "Si227–N283": 1.7, "Si234–N269": 1.75, "N271–H294": 1.03, "N284–H293": 1.02}, "broken_bonds_angstrom": {"Si205–N269": 3.05, "Si205–N285": 3.32, "Si213–N239": 3.08, "Si213–N284": 3.26, "Si215–N278": 2.83, "Si227–N271": 3.4, "Si234–N283": 2.86}}, {"eV_higher": 0.7, "net_spin_moment_mu_B": 1, "new_bonds_angstrom": {"Si197–N282": 1.96, "Si200–N269": 1.72, "Si205–N239": 1.72, "Si205–N271": 1.68, "Si213–N285": 1.83, "Si215–N238": 1.72, "Si217–N278": 1.73, "Si218–N285": 1.89, "Si227–N283": 1.72, "Si234–N269": 1.7, "N284–H293": 1.02, "N285–H294": 1.03}, "broken_bonds_angstrom": {"Si197–N285": 3.44, "Si200–N238": 3.37, "Si205–N269": 3.11, "Si205–N285": 3.69, "Si213–N239": 3.01, "Si213–N284": 3.23, "Si215–N278": 2.87, "Si218–N269": 2.5, "Si227–N271": 3.55, "Si234–N283": 2.66}}, {"eV_higher": 2.01, "net_spin_moment_mu_B": 1, "new_bonds_angstrom": {"Si205–N239": 1.71, "Si205–N271": 1.68, "Si213–N285": 1.89, "Si215–N238": 1.9, "Si217–N278": 1.73, "Si227–N283": 1.71, "Si234–N269": 1.77, "N247–H294": 1.03, "N285–H293": 1.03}, "broken_bonds_angstrom": {"Si205–N269": 3.12, "Si205–N285": 3.37, "Si213–N239": 3.04, "Si213–N284": 2.88, "Si215–N278": 2.86, "Si227–N271": 3.48, "Si234–N283": 2.89}}, {"eV_higher": 2.73, "net_spin_moment_mu_B": 1, "new_bonds_angstrom": {"H160–Si201": 1.59, "N177–Si217": 1.99, "Si205–N245": 1.76, "Si205–N275": 1.93, "Si213–H293": 1.48, "Si217–N278": 1.76, "N265–H294": 1.02}, "broken_bonds_angstrom": {"Si201–N278": 2.37, "Si205–N265": 3.3, "Si224–N245": 3.44}}, {"eV_higher": 3.06, "net_spin_moment_mu_B": 1, "new_bonds_angstrom": {"H160–Si201": 1.53, "N177–Si217": 2.2, "Si205–N245": 1.92, "Si217–N278": 1.75, "Si217–H294": 1.47, "N241–H293": 1.01}, "broken_bonds_angstrom": {"Si201–N278": 2.74, "Si217–N241": 3.05}}]}, "charge +1": {"r²SCAN": [{"eV_higher": 0.51, "net_spin_moment_mu_B": 0, "new_bonds_angstrom": {"Si205–N245": 1.84, "Si213–Si224": 2.36, "Si213–N265": 1.7, "Si213–N271": 1.65, "Si215–N238": 1.89, "Si217–N278": 1.74, "Si227–N283": 1.69, "Si234–N269": 1.78, "H293–H294": 0.75}, "broken_bonds_angstrom": {"Si213–N269": 3.44, "Si213–N284": 4.1, "Si215–N278": 2.85, "Si224–N245": 3.39, "Si224–N265": 3.12, "Si227–N271": 3.55, "Si234–N283": 2.88}}, {"eV_higher": 0.6, "net_spin_moment_mu_B": 0, "new_bonds_angstrom": {"Si197–N282": 1.98, "Si200–N269": 1.74, "Si205–N239": 1.73, "Si205–N271": 1.71, "Si213–N285": 1.91, "Si215–N238": 1.73, "Si217–N278": 1.75, "Si218–N285": 1.9, "Si227–N283": 1.71, "Si234–N269": 1.73, "N284–H293": 1.02, "N285–H294": 1.02}, "broken_bonds_angstrom": {"Si197–N285": 3.35, "Si200–N238": 3.29, "Si205–N269": 3.12, "Si205–N285": 3.48, "Si213–N239": 3.15, "Si213–N284": 3.17, "Si215–N278": 2.88, "Si227–N271": 3.52, "Si234–N283": 2.75}}, {"eV_higher": 0.67, "net_spin_moment_mu_B": 0, "new_bonds_angstrom": {"Si200–N269": 1.84, "Si205–N239": 1.72, "Si205–N271": 1.83, "Si213–N285": 1.79, "Si215–N238": 1.74, "Si217–N278": 1.75, "Si227–N283": 1.7, "Si234–N269": 1.79, "N271–H294": 1.03, "N284–H293": 1.02}, "broken_bonds_angstrom": {"Si200–N238": 3.16, "Si205–N269": 3.1, "Si205–N285": 3.2, "Si213–N239": 3.25, "Si213–N284": 3.31, "Si215–N278": 2.89, "Si227–N271": 3.4, "Si234–N283": 2.8}}, {"eV_higher": 0.7, "net_spin_moment_mu_B": 0, "new_bonds_angstrom": {"Si205–N239": 1.73, "Si205–N271": 1.83, "Si213–N285": 1.79, "Si215–N238": 1.91, "Si217–N278": 1.76, "Si227–N283": 1.7, "Si234–N269": 1.71, "N271–H294": 1.02, "N284–H293": 1.02}, "broken_bonds_angstrom": {"Si205–N269": 2.96, "Si205–N285": 3.19, "Si213–N239": 3.23, "Si213–N284": 3.22, "Si215–N278": 2.84, "Si227–N271": 3.39, "Si234–N283": 2.89}}, {"eV_higher": 0.86, "net_spin_moment_mu_B": 0, "new_bonds_angstrom": {"Si205–N239": 1.73, "Si205–N271": 1.79, "Si213–Si229": 2.47, "Si213–N285": 1.74, "Si215–N238": 1.93, "Si216–N285": 1.77, "Si217–N278": 1.74, "Si220–N256": 1.89, "Si227–N283": 1.7, "Si234–N269": 1.8, "N271–H294": 1.02, "N284–H293": 1.01}, "broken_bonds_angstrom": {"Si205–N269": 3.02, "Si205–N285": 2.88, "Si213–N239": 3.25, "Si213–N284": 3.57, "Si215–N278": 2.84, "Si216–N256": 2.87, "Si227–N271": 3.39, "Si229–N285": 2.93, "Si234–N283": 2.89}}, {"eV_higher": 1.14, "net_spin_moment_mu_B": 0, "new_bonds_angstrom": {"Si200–N269": 1.89, "Si205–N239": 1.72, "Si205–N271": 1.82, "Si215–N238": 1.75, "Si217–N278": 1.75, "Si227–N283": 1.7, "Si234–N269": 1.8, "N271–H293": 1.02, "N285–H294": 1.01}, "broken_bonds_angstrom": {"Si200–N238": 3.06, "Si205–N269": 3.11, "Si205–N285": 3.34, "Si213–N239": 3.14, "Si215–N278": 2.9, "Si227–N271": 3.4, "Si234–N283": 2.8}}, {"eV_higher": 1.32, "net_spin_moment_mu_B": 0, "new_bonds_angstrom": {"Si200–N269": 1.93, "Si205–N239": 1.72, "Si205–N271": 1.7, "Si213–N285": 2.02, "Si215–N238": 1.74, "Si217–N278": 1.74, "Si220–N256": 2.19, "Si227–N283": 1.71, "Si234–N269": 1.8, "N268–H294": 1.03, "N285–H293": 1.03}, "broken_bonds_angstrom": {"Si200–N238": 3.1, "Si205–N269": 3.15, "Si205–N285": 3.29, "Si213–N239": 3.19, "Si213–N284": 2.75, "Si215–N278": 2.92, "Si227–N271": 3.46, "Si234–N283": 2.85}}, {"eV_higher": 1.53, "net_spin_moment_mu_B": 0, "new_bonds_angstrom": {"H160–Si201": 1.59, "N177–Si217": 2.02, "Si205–N245": 1.79, "Si213–H293": 1.47, "Si217–N278": 1.75, "N265–H294": 1.02}, "broken_bonds_angstrom": {"Si201–N278": 2.39, "Si224–N245": 4.29, "Si224–N265": 3.8}}, {"eV_higher": 1.94, "net_spin_moment_mu_B": 0, "new_bonds_angstrom": {"Si205–N239": 1.72, "Si205–N271": 1.78, "Si213–Si229": 2.52, "Si213–N285": 1.73, "Si215–N238": 1.9, "Si216–N285": 1.77, "Si217–N278": 1.75, "Si220–N256": 1.89, "Si227–N283": 1.69, "Si234–N269": 1.95, "N269–H294": 1.03, "N271–H293": 1.02}, "broken_bonds_angstrom": {"Si205–N269": 3.08, "Si205–N285": 2.89, "Si213–N239": 3.35, "Si213–N284": 3.39, "Si215–N278": 2.84, "Si216–N256": 2.87, "Si227–N271": 3.38, "Si229–N285": 2.96, "Si234–N283": 2.97}}, {"eV_higher": 2.03, "net_spin_moment_mu_B": 0, "new_bonds_angstrom": {"H160–Si201": 1.58, "N177–Si217": 2.0, "Si205–N245": 1.81, "Si213–H293": 1.46, "Si216–Si224": 2.5, "Si217–N278": 1.75, "N265–H294": 1.02}, "broken_bonds_angstrom": {"Si201–N278": 2.42, "Si224–N245": 3.05, "Si224–N265": 3.0}}, {"eV_higher": 2.13, "net_spin_moment_mu_B": 0, "new_bonds_angstrom": {"H160–Si201": 1.58, "N177–Si217": 1.98, "Si205–H294": 1.47, "Si213–H293": 1.47, "Si217–N278": 1.75}, "broken_bonds_angstrom": {"Si201–N278": 2.46}}, {"eV_higher": 2.26, "net_spin_moment_mu_B": 0, "new_bonds_angstrom": {"Si205–N239": 1.72, "Si205–N271": 1.66, "Si213–Si229": 2.57, "Si213–N285": 1.85, "Si215–N238": 1.91, "Si216–N285": 1.95, "Si217–N278": 1.75, "Si220–N256": 1.87, "Si227–N283": 1.7, "Si234–N269": 1.97, "N269–H293": 1.03, "N285–H294": 1.05}, "broken_bonds_angstrom": {"Si205–N269": 3.19, "Si205–N285": 2.94, "Si213–N239": 3.31, "Si213–N284": 3.3, "Si215–N278": 2.84, "Si216–N256": 2.72, "Si227–N271": 3.42, "Si229–N285": 3.04, "Si234–N283": 2.98}}, {"eV_higher": 2.46, "net_spin_moment_mu_B": 0, "new_bonds_angstrom": {"Si200–N269": 1.89, "Si205–N239": 1.72, "Si205–N271": 1.72, "Si213–N285": 1.79, "Si215–N238": 1.74, "Si217–N278": 1.74, "Si227–N283": 1.7, "Si234–N269": 1.78, "N247–H294": 1.03, "N268–H293": 1.03}, "broken_bonds_angstrom": {"Si200–N238": 3.15, "Si205–N269": 3.11, "Si205–N285": 3.26, "Si213–N239": 3.23, "Si213–N284": 3.06, "Si215–N278": 2.91, "Si227–N271": 3.5, "Si234–N283": 2.85}}, {"eV_higher": 2.77, "net_spin_moment_mu_B": 0, "new_bonds_angstrom": {"H160–Si201": 1.78, "N177–Si217": 2.03, "Si205–N245": 1.9, "Si213–H293": 1.46, "Si217–N278": 1.98, "Si217–H294": 1.47}}, {"eV_higher": 2.94, "net_spin_moment_mu_B": 0, "new_bonds_angstrom": {"H160–Si201": 1.54, "N177–Si217": 2.18, "Si217–N278": 1.75, "Si217–H294": 1.47, "N241–H293": 1.01}, "broken_bonds_angstrom": {"Si201–N278": 2.74, "Si217–N241": 3.07}}, {"eV_higher": 3.98, "net_spin_moment_mu_B": 0, "new_bonds_angstrom": {"H160–Si201": 1.59, "N177–Si217": 1.98, "Si205–N245": 1.75, "Si205–N275": 1.94, "Si213–H293": 1.48, "Si217–N278": 1.76, "Si220–N256": 2.12, "Si223–N250": 2.2, "N265–H294": 1.02}, "broken_bonds_angstrom": {"Si201–N278": 2.36, "Si205–N265": 3.33, "Si224–N245": 3.76}}]}}, "charges_tried_and_not_held_with_the_passivant": {"r²SCAN": {"0": "an electron lay in the stack's own empty states, wholly or in part"}}, "run_times": ["r²SCAN relaxation in our DFT code, 54 runs (291 to 293 atoms): 60 to 948 s each on 16 vCPUs (AMD EPYC, Intel Xeon).", "search of the defect's forms with the learned potential PET-MAD, 6 runs (291 to 293 atoms): 298 to 769 s each on 16 vCPUs (AMD EPYC, Intel Xeon).", "r²SCAN single point with a search for lower states in our DFT code, 6 runs (291 to 293 atoms): 124 to 381 s each on 16 vCPUs (AMD EPYC, Intel Xeon).", "r²SCAN rough single points on the proposed forms in our DFT code, 18 runs (291 to 293 atoms): 74 to 304 s each on 16 vCPUs (AMD EPYC, AMD EPYC 9755, Intel Xeon, Intel Xeon 6975P-C, Intel Xeon Platinum 8488C).", "r²SCAN relaxation in our DFT code, 85 runs (291 to 293 atoms): 9 to 48 s each on one H100.", "relaxations with a learned potential, and not DFT, 22 runs (291 to 293 atoms): 8 to 23 s each on one shared H100.", "r²SCAN single point with a search for lower states in our DFT code, 16 runs (291 to 293 atoms): 12 to 21 s each on one H100.", "HSE06 relaxation in our DFT code (292 atoms): 520 s on 16 vCPUs (AMD EPYC).", "HSE06 single point with a search for lower states in our DFT code (292 atoms): 599 s on 32 vCPUs (AMD EPYC).", "HSE06 relaxation in our DFT code, 14 runs (291 to 293 atoms): 17 to 37 s each on one H100.", "HSE06 single point with a search for lower states in our DFT code, 9 runs (291 to 293 atoms): 38 to 53 s each on one H100.", "HSE06 single point with a search for lower states in our DFT code, 4 runs (291 to 293 atoms): 36 to 49 s each on one H200.", "HSE06 relaxation in our DFT code, 4 runs (291 to 293 atoms): 15 to 26 s each on one H200.", "HISS single point with a search for lower states in our DFT code, 8 runs (291 to 293 atoms): 52 to 78 s each on one H100.", "HISS single point with a search for lower states in our DFT code (292 atoms): 620 s on 32 vCPUs (AMD EPYC).", "HISS single point with a search for lower states in our DFT code (291 atoms): 51 s on one H200.", "TASK single point with a search for lower states in our DFT code, 8 runs (291 to 293 atoms): 13 to 18 s each on one H100.", "TASK single point with a search for lower states in our DFT code, 2 runs (291 to 292 atoms): 135 to 198 s each on 16 vCPUs (AMD EPYC).", "r²SCAN displacements of hydrogen in our DFT code (293 atoms): 3,202 s on 16 vCPUs (Intel Xeon Platinum 8375C)."]}